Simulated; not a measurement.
{"formula": "Ru2SiB2", "space_group": "I4/mmm", "property": "optical response and colour of a metal", "method": {"name": "r²SCAN", "program": "dft", "known_error": "In our tests on 21 metals, its reflectance near 633 nm missed the measured one by 4 percentage points in the median, but by 19 to 28 in copper, TiN and AuAl₂, and in an earlier test by 38 in VN."}, "notes": ["The spectrum is that of independent particles, without local fields or spin–orbit coupling. The free electrons' damping isn't calculated, but taken as 0.1 eV. The transitions between bands are smeared by 0.1 eV, and their lifetimes, which would smooth peaks and dips, are left out.", "A reflectance is a flat surface's at normal incidence, and the colour is that of its mirror reflection in daylight. They and ε are means over polarisations. The film is free-standing and has that mean ε, and the sunlight is AM1.5G. The sphere is far smaller than the wavelength, and a value for a range is a mean over photon energy. The dip is the lowest clear local minimum from 390 to 750 nm, and its place is only rough.", "The lowest plasmon is taken as the first energy at which ε₁ rises through zero with an ε₂ under 2, or under 5 if that zero is sharp. The strongest peak of energy loss can lie far higher. Over 8 eV ε₁ often grazes zero, so the plasmon can be many eV wide, and another zero could have counted. Its energy hasn't been tested against measurement."], "values": {"unscreened_plasma_energy_of_free_electrons_eV": 2.43, "least_unscreened_plasma_energy_over_polarisations_eV": 2.23, "polarisation_of_plasmon_and_onset": "across c", "lowest_plasmon_eV": 23.15, "interband_onset_eV": null, "reflectance_percent": {"450 nm": 46, "550 nm": 44, "633 nm": 42, "650 nm": 42}, "permittivity_at_633_nm": {"ε1": 17, "ε2": 9.1}, "dip_in_reflectance": {"wavelength_nm": 400, "reflectance_percent": 41}, "interband_ε2": {"0.5 eV": 13, "0.75 eV": 15, "1 eV": 14, "1.25 eV": 11, "1.5 eV": 9.5, "2 eV": 9.1, "3 eV": 17, "5 eV": 14}, "colour_CIELAB": {"L*": 72, "a*": -2, "b*": -1, "C*": 2}, "sunlight_absorbed_by_an_opaque_piece_percent": 57, "daylight_through_a_10_nm_film_percent": 29, "width_of_hyperbolic_range_eV": 0.0, "absorption_of_a_small_sphere_in_water_um2_per_um3": {"400 to 700 nm": 7.7, "700 to 1350 nm": 3.7}, "mean_interband_ε2_from_800_to_2500_nm": 13}, "structure": {"cell": {"a": 2.893, "c": 12.341}, "sites": [["Ru", "4e", 0, 0, 0.383], ["Si", "2a", 0, 0, 0], ["B", "4d", 0, 0.5, 0.25]], "relaxed_in": "r²SCAN", "starting_structure": "a calculated one from the Alexandria database"}, "ground_state": {"method": "r²SCAN", "program": "dft", "energy_above_hull_meV_per_atom": 0, "magnetic_order": "none"}, "notes_on_the_results": {"notes": ["The DFT code found the electrons' ground state again for the spectrum, with its own PAW datasets, at the structure that an earlier build had relaxed. The spectrum's ε₁ includes, at each photon energy, the part from the empty bands above those that are summed, and from the atoms' cores where their datasets allow that.", "The free electrons' plasma energy is 2.43 eV (2.5 across c and 2.2 along c). The plasmon is given for light polarised across c, where the crystal conducts best. That polarisation's ε₁ first rises through zero at 0.41 eV, but with an ε₂ of 24 that is too damped to count as a plasmon. The lowest zero that is sharp, or has little loss, is the plasmon at 23.15 eV.", "Up to 8 eV, the mean ε₂ of the transitions between bands has local peaks of 15 at 0.7 eV, 19 at 3.6 eV and 13 at 7.2 eV. For light polarised across c, the ε₂ of the transitions between bands is already over 1 at 0.3 eV, the lowest energy that is looked at, so no onset is given. A clear window, in which it stays under 1 just above the plasmon, is looked for only where the plasmon lies under 5 eV.", "At 633 nm, depending on the polarisation, it reflects 39% across c and 47% along c, a contrast of 8 points.", "Between 0.5 and 5 eV, a small sphere of it in water absorbs with its most prominent peak at 2.96 eV, where its cross-section for each volume is 13 μm² per μm³ and ε is 5.8 + 9.6i for the polarisation that absorbs most. By 5 eV that cross-section has risen further, to 31. The sphere's plasmon needs ε₁ near −3.5 and a small ε₂.", "From 3.83 eV to 6.07 eV, ε₁ is negative for one polarisation and positive for another, and that is the widest of several such stretches. But to count as hyperbolic it has to be larger in size than ε₂ in both, and no such range is 0.05 eV wide. Within that stretch it comes nearest at 5.12 eV, where ε is 3.3 + 12i across c and −3.3 + 13i along c."]}, "run_times": {"this_property": ["r²SCAN single point with independent-particle optics (5 atoms, 1,125 k-points, 30 empty bands, k·p interpolation between the k-points): 24 s on 16 vCPUs (Intel Xeon)."]}}